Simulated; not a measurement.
{"formula": "Y2ZrGe2", "space_group": "P4/mbm", "property": "magnetic ground state among collinear orders", "method": {"name": "r²SCAN", "program": "dft", "known_error": "On metals with no moment on V to Ni or in an f shell in our tests, it told rightly whether a magnet has a net moment or is an antiferromagnet in 4 of 7, gave moments to 7 of 18 that have no magnetic order, and made weak magnets' moments several times too large. Its competing phases and elements may have used any of our builds. Put on one zero, their energies agreed within 0.13 meV per atom in nine of ten, but about one magnetic run in fifty ended in another state."}, "notes": ["The moments are spins alone, and a site's is that within a sphere whose radius is about 0.4 of its atom's shortest bond.", "r²SCAN can give a metal moments that are too large, or that the real one lacks, and can choose the wrong order."], "caution": "Some of these results are doubtful; see the notes after them.", "structure": {"cell": {"a": 7.378, "c": 4.22}, "sites": [["Y", "4g", 0.1763, 0.6763, 0], ["Zr", "2b", 0, 0, 0.5], ["Ge", "4h", 0.375, 0.875, 0.5]], "relaxed_in": "r²SCAN", "starting_structure": "a calculated one from the Alexandria database"}, "values": {"magnetic_order": "antiferromagnetic", "kind_of_order_is_decided_in_this_method": true, "net_moment_μB_per_formula_unit": 0.0, "site_moments_μB": {"Zr": [0.82, -0.82]}, "list_of_orders": [{"order": "the ground state's order (spins opposed in all of the Zr–Zr pairs at 4.22 Å and none at 5.22 Å)", "energy_meV_per_magnetic_atom": -24}, {"order": "parallel spins", "energy_meV_per_magnetic_atom": 0}, {"order": "spins opposed in none of the Zr–Zr pairs at 4.22 Å and half at 5.22 Å (0.6 μB on Zr)", "energy_meV_per_magnetic_atom": 21}, {"order": "spins opposed in none of the Zr–Zr pairs at 4.22 Å and all at 5.22 Å (0.5 μB on Zr)", "energy_meV_per_magnetic_atom": 42}]}, "ground_state": {"method": "r²SCAN", "program": "dft", "energy_above_hull_meV_per_atom": 99}, "notes_on_the_results": {"notes": ["By their coarse meshes of k-points, the list's energies can be several meV off.", "Spins are opposed in all of the Zr–Zr pairs at 4.22 Å and in none at 5.22 Å. The spins form alternating (001) layers, 4.2 Å apart.", "This is the lowest state found from 15 collinear starts. The list's distances and energies, per Zr, are from rougher runs with fewer k-points, on one structure close to the final one. With the two compared states relaxed and with the full k-points, this state lies 19.8 meV per Zr below parallel spins."]}}